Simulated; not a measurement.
{"title": "A matched pair for the selective deposition of Ru: Ru(tmm)(CO)₃, with MeSH as the inhibitor, on Ru(0001) and on SiO₂", "precursor": "Ru(tmm)(CO)₃ [tricarbonyl(trimethylenemethane)ruthenium]", "inhibitor": "MeSH [methanethiol]", "co-reactant": "H₂ [hydrogen]", "series": ["Selective deposition: Ru(tmm)(CO)₃ [tricarbonyl(trimethylenemethane)ruthenium], after each inhibitor, on two surfaces. The first is bare Ru(0001), and the second is amorphous SiO₂ with 4.1 OH per nm²"], "method": "Plane-wave PAW DFT, on periodic slabs. Learned potentials quenched any glass and proposed the poses and paths, and r²SCAN+rVV10 refined the lowest, so it gives the structures, bond lengths and charges. The other functionals' energies are single points on those structures, with hybrids only where the slab has a gap. A lower pose or path may exist, and only a few sorts of first reaction were searched. On a layer those were up to three sorts at what is left of the surface, and one attack on the inhibitor.", "known_errors": "Such calculations failed our test of whether they predict a measured selectivity. A kinetic rule, which we fixed beforehand, turned their energies into a call of growth on one surface, on the other, or with no selectivity. It was right for 22 of 50 published cases (44%), where always saying “no selectivity” is right for 25. Of the 25 selective cases it got 6 and had 3 backwards, and it called 9 of the other 25 selective. Where all the functionals agreed it was right for 19 of 38. On 24 further cases it got 11, as does that same guess. This tests the slabs, the energies and that rule together, and says nothing of any one energy's accuracy. The simpler comparisons of rates that are given here weren't tested themselves, and neither they nor the methods' agreement should be read as a forecast of whether or where a film grows. Each surface is one small, ideal patch, which is taken to stay as it is. A rate is that of the most reactive site that was found, however scarce, so a face with few such sites can seem as reactive as one with many. Steps, grain boundaries, dirt, later reactions, the precursor's decomposition in the gas and the growth of nuclei are left out, so a ratio of first steps' rates isn't a film's selectivity. This method's transition states missed our check against measurements: r²SCAN+rVV10 put 18 of 19, mostly of small molecules on silicon and metals, lower against the gas than experiments do, and was off by 0.38 eV on average (76% of their mean size, or 3.7 decades in a rate at 250 °C), and rev-vdW-DF2 by 0.30 eV (59%). A second check judged r²SCAN+rVV10's mean errors by pass marks that we fixed beforehand. Its measurements are mostly of small molecules, and its desorptions mostly of weakly bound ones, near 200 K. The 55 free-energy barriers to desorption from metals were 22% off, mostly too high, which passes, but is no better than guessing one value for all (rev-vdW-DF2 was 30% off, mostly too low, and misses). Without Au and Ag r²SCAN+rVV10's error is 32%, which would miss. The 31 on bare oxides and graphite were 18% off, which passes (rev-vdW-DF2 was 29% off, and misses). The 20 prefactors of desorption were 1.5 decades off, mostly too high, which only just passes, but is no better than guessing one value for all. The 16 free-energy barriers to a first reaction on metals were 26% off, mostly too low, which misses (rev-vdW-DF2 was 26% off, mostly too low, and misses). The 14 free-energy barriers to a layer's decomposition on metals were 51% off, mostly too high, which misses, and is no better than guessing one value for all (rev-vdW-DF2 was 50% off, and misses). The worst was four times too high, in a perfect layer that left its fragments no free site, and 3 more layers gave no value. The 10 chances that a precursor reacts at a collision were 4.2 decades off, too high in 8, which misses, and is no better than guessing one value for all (rev-vdW-DF2 was 4.0 decades off, too high in 8, and misses). About half of those references are our estimates from the dose that saturates a face, whereas the calculation is for its best site. The 12 chances that H₂ or CH₄ reacts at a collision with a metal were 1.6 decades off, too high in 12, which passes (rev-vdW-DF2 was 1.0 decades off, too high in 10, and passes). The 43 full layers' densities were 27% off, which misses. On metals the outcome was right for 42 of 43 molecules that react on heating, and 18 of 27 that leave whole, which misses. Another 5 of its slowest cases hadn't ended. No rate was checked for a precursor of Mo, Ru or Hf, on a native oxide, or for any precursor on a layer. The SiO₂ slab isn't in its lowest form. The values here count from the slab as it was prepared, unless they say otherwise.", "definitions": "Energies are electronic ones, in eV, with no zero-point term. A binding energy, a top and a reaction energy count from the surface and the molecule apart, and are negative where they lie lower. A reaction's top is its highest saddle, or what stands in for one, and its products may lie higher still. Its barrier is that top above the whole molecule's bound state, as it's given. No barrier was searched between that state and the gas or a path's start, so the desorption barrier is taken as the binding's size. A reaction's values are those of the site where its path was followed, and its product may lie lower at another. A table of the fastest reaction's rates takes each method's own fastest at each temperature. But on a layer each reaction's way in from the gas was followed too, and gives the top where it's the harder step. A layer's loss counts from the intact layer, with any co-reactant apart. It's that of one of the better-held molecules, so a weaker one may go sooner, and the last ones later. A method that has no value for it is given r²SCAN+rVV10's in the fates. Those and the uptakes are a freshly dosed layer's, before any co-reactant. A star marks what is bound to the surface, and ·H a molecule or ligand that has taken up a hydrogen.", "rates": {"about": "Rates are by transition-state theory, from each named method's energies on r²SCAN+rVV10's structures, with a value for each temperature. The spread is the range of the methods' logarithms. rev-vdW-DF2 and optB88-vdW are close kin, so their agreement shows little. Gases are ideal, with their translation, rigid rotation, symmetry number and spin. Calculated vibrations are r²SCAN+rVV10's harmonic ones, of the whole molecule and of the surface's light atoms that it engages. A small imaginary one counts as real, and any under 50 cm⁻¹ is raised to that. Estimated vibrations come from a rule of ours, which turns a gas's rigid motions into soft vibrations and is fitted to calculated ones, so their prefactors are only typical ones. On 919 calculated states, most of them outside that fit, it misses the free energy's thermal part by 12% on average (about 13-fold in a rate at 280 °C), and by far more with bulky ligands, so it's shifted to match a like calculated state where there is one. For a bulky precursor that is bonded or reacting on an insulator's layer, that shift instead comes from fits of ours to how tightly its structure is held, made on about 4,000 calculated states. With each face left out in turn, they miss those states' thermal part by 5% on average (about threefold in a rate at 250 °C). They're less sure in the most crowded states, and at a top that is no saddle. On a conductor's layer the same fits are used, and are less sure, since they were made on insulators. They're corrected there by half of their mean miss on the clean face, for that precursor or else for others. Every site is taken to cover 0.2 nm², to match the calculated one, to ignore its neighbours and to trap each molecule that strikes it while it's empty. Desorption follows from that by detailed balance. “At once” marks a constant over kT/h, about 10¹³ s⁻¹, where this theory fails and no spread is given. A reaction's rate is how fast an unreacted site is converted for good, if that were its only reaction. A product can fall back until its by-product leaves, or until a further step uses it up, which is assumed to take a second. Only the time that a site spends unreacted is counted, so a rate can exceed that step's. A layer's group that leaves as a molecule counts as lost only once it's in the gas. An H atom that splits off an arriving molecule on a metal is assumed not to return. The rate includes the wait for a molecule, so it can't exceed the collisions, and methods that all reach that limit may still differ on the barrier. Tunnelling, other conformers and a weakly bound molecule's free gliding are left out, so the spread isn't the whole error. These are single steps on an ideal face, and not rates of growth.", "celsius": [150, 250, 350], "pressures_Pa": {"precursor": 10, "inhibitor": 100, "co-reactant": 100}}, "surfaces": {"Ru(0001)": {"is": "bare Ru(0001)", "work_function_eV": {"r²SCAN+rVV10": 5.15}}, "SiO₂": {"is": "amorphous SiO₂ with 4.1 OH per nm²", "note": "This is one patch of 1.5 nm² of one glass, whose sites differ from each other and from other patches'. It has strained small rings, and hollows about 5 Å deep.", "its_form_here": "These are the values of another form of the surface, 0.02 eV below the prepared one in r²SCAN+rVV10, to which it relaxed once a molecule was taken off.", "slab's_band_edges_from_the_vacuum_eV": {"r²SCAN+rVV10": {"highest_filled": -7.92, "lowest_empty": -1.73}, "HSE06-D3(BJ)": {"highest_filled": -8.86, "lowest_empty": -1.55}}}}, "precursor_on_the_clean_surfaces": {"Ru(0001)": {"cell": "1.01 nm², 64 atoms before the gas, 3×3 k-points and 540 eV", "doubts": ["Some of these results are doubtful; see the notes after them."], "whole_molecule": {"held_by": "10 bonds between its C and the face's Ru, 3 bonds between its Ru and the face's Ru and 1 bond between its O and the face's Ru", "shortest_distances_Å": {"its C to the face's Ru": 2.0, "its Ru to the face's Ru": 2.66, "its O to the face's Ru": 2.19}, "its_most_stretched_bond": "Ru–C, by 61%", "bader_charge_of_the_bound_molecule_e": -1.39, "binding_energy_eV": {"r²SCAN+rVV10": -4.17, "rev-vdW-DF2": -3.54, "optB88-vdW": -3.2, "spread": "0.97 eV (23%)"}, "vibrations": "calculated", "desorption": {"log10_prefactor_per_second_at_250_C": 18.9, "log10_rate_constant_per_second": {"r²SCAN+rVV10": [-32.3, -22.5, -15.8], "rev-vdW-DF2": [-24.7, -16.3, -10.7], "optB88-vdW": [-20.7, -13.1, -8.0], "spread": [11.6, 9.4, 7.8]}}}, "fastest_reaction_by_r²SCAN+rVV10_at_250_C": {"equation": "Ru(tmm)(CO)₃ → C₇H₅O₃Ru* + H*, by C–H scission", "doubts": ["Its top is the highest structure on the lowest way through all that DFT's search calculated, and may be no true saddle.", "Some of these results are doubtful; see the notes after them."], "sort": "scission of one of its C–H bonds", "lengths_at_its_top_Å": {"C–H, parting": 1.57}, "bader_charge_of_the_gas's_atoms_at_its_end_e": -1.74, "barrier_eV": {"r²SCAN+rVV10": 0.26, "rev-vdW-DF2": 0.26, "optB88-vdW": 0.31, "spread": "0.05 eV (19%)"}, "top_eV": {"r²SCAN+rVV10": -3.91, "rev-vdW-DF2": -3.27, "optB88-vdW": -2.89, "spread": "1.02 eV (26%)"}, "reaction_energy_eV": {"r²SCAN+rVV10": -4.55, "rev-vdW-DF2": -3.88, "optB88-vdW": -3.49, "spread": "1.06 eV (23%)"}, "vibrations": "calculated", "log10_prefactor_per_second_at_250_C": 13.1, "notes_on_the_results": {"doubts": ["An approximate top stands in for its transition state, so its rate is rough."]}}, "log10_rate_of_the_fastest_reaction_per_site_per_second": {"r²SCAN+rVV10": [4.2, 4.2, 4.1], "rev-vdW-DF2": [4.2, 4.2, 4.1], "optB88-vdW": [4.2, 4.2, 4.1], "spread": [0.0, 0.0, 0.0]}, "other_reactions": [{"equation": "Ru(tmm)(CO)₃ → Ru(tmm)(CO)₂* + CO*", "doubts": ["Some of these results are doubtful; see the notes after them."], "r²SCAN+rVV10": {"reaction_energy_eV": -4.26}, "notes_on_the_results": {"doubts": ["At 250 °C its product mostly falls back.", "Its top has no imaginary vibration among the atoms that were moved, so it's very flat, or needs more of the face to move.", "Its reaction energy is that of a lower form of the product, to which no way was calculated."]}}], "notes_on_the_results": {"doubts": ["The bound molecule has a bond far longer than in the gas (Ru–C, by 61%), so it's only loosely called whole. Its binding, and the barriers that count from it, are those of a molecule that has already opened or partly come apart."]}}, "SiO₂": {"cell": "1.45 nm², 101 atoms before the gas, 1×1 k-points and 540 eV", "whole_molecule": {"held_by": "1 hydrogen bond between its O and the face's H", "shortest_distances_Å": {"its O to the face's H": 2.04}, "bader_charge_of_the_bound_molecule_e": 0.04, "binding_energy_eV": {"r²SCAN+rVV10": -0.86, "rev-vdW-DF2": -0.73, "optB88-vdW": -1.06, "HSE06-D3(BJ)": -0.93, "ωB97M-V": -0.89, "spread": "0.33 eV (38%)"}, "vibrations": "calculated", "desorption": {"log10_prefactor_per_second_at_250_C": 17.6, "log10_rate_constant_per_second": {"r²SCAN+rVV10": [8.8, 10.5, 11.6], "rev-vdW-DF2": [10.3, 11.7, 12.7], "optB88-vdW": [6.3, 8.5, 9.9], "HSE06-D3(BJ)": [7.9, 9.8, 11.0], "ωB97M-V": [8.4, 10.2, 11.4], "spread": [4.0, 3.2, 2.8]}}}, "fastest_reaction_by_r²SCAN+rVV10_at_250_C": {"equation": "O–H* + Ru(tmm)(CO)₃ → O–Ru(CO)₃(tmm·H)*", "doubts": ["Some of these results are doubtful; see the notes after them."], "sort": "addition of the face's O–H to its tmm ligand and its Ru", "lengths_at_its_top_Å": {"O–H, parting": 1.51, "H–C, forming": 1.3, "Ru–O, forming": 3.41}, "bader_charge_of_the_gas's_atoms_at_its_end_e": 0.73, "barrier_eV": {"r²SCAN+rVV10": 1.03, "rev-vdW-DF2": 0.96, "optB88-vdW": 0.96, "HSE06-D3(BJ)": 1.05, "ωB97M-V": 1.02, "spread": "0.09 eV (9%)"}, "top_eV": {"r²SCAN+rVV10": 0.17, "rev-vdW-DF2": 0.24, "optB88-vdW": -0.1, "HSE06-D3(BJ)": 0.12, "ωB97M-V": 0.13, "spread": "0.34 eV (200%)"}, "reaction_energy_eV": {"r²SCAN+rVV10": -1.23, "rev-vdW-DF2": -1.05, "optB88-vdW": -1.39, "HSE06-D3(BJ)": -1.19, "ωB97M-V": -1.33, "spread": "0.34 eV (28%)"}, "vibrations": "calculated", "log10_prefactor_per_second_at_250_C": 12.0, "notes_on_the_results": {"doubts": ["By r²SCAN+rVV10 at 250 °C its product mostly falls back, so its rate rests on the assumed further step, and would be higher if that is quicker.", "Its reaction energy is that of a lower form of the product, to which no way was calculated."]}}, "log10_rate_of_the_fastest_reaction_per_site_per_second": {"r²SCAN+rVV10": [-3.4, -3.8, -5.5], "rev-vdW-DF2": [-4.3, -5.5, -6.9], "optB88-vdW": [-0.3, -2.2, -4.2], "HSE06-D3(BJ)": [-2.8, -4.1, -5.8], "ωB97M-V": [-3.0, -3.0, -4.6], "spread": [4.0, 3.3, 2.7]}, "other_reactions": [{"equation": "Ru(tmm)(CO)₃ → Ru(tmm)(CO)₂* + CO", "doubts": ["Some of these results are doubtful; see the notes after them."], "r²SCAN+rVV10": {"reaction_energy_with_the_by_product_in_the_gas_eV": 0.93}, "notes_on_the_results": {"doubts": ["Its saddle is very loose, or another motion's."]}}]}}, "inhibitor_on_the_clean_surfaces": {"Ru(0001)": {"cell": "1.01 nm², 64 atoms before the gas, 3×3 k-points and 510 eV", "whole_molecule": {"held_by": "2 bonds between its S and the face's Ru", "shortest_distances_Å": {"its S to the face's Ru": 2.31}, "bader_charge_of_the_bound_molecule_e": 0.01, "binding_energy_eV": {"r²SCAN+rVV10": -1.8, "rev-vdW-DF2": -1.57, "optB88-vdW": -1.47, "spread": "0.33 eV (18%)"}, "vibrations": "calculated", "desorption": {"log10_prefactor_per_second_at_250_C": 17.2, "log10_rate_constant_per_second": {"r²SCAN+rVV10": [-3.0, 0.9, 3.5], "rev-vdW-DF2": [-0.3, 3.0, 5.3], "optB88-vdW": [0.9, 4.0, 6.1], "spread": [3.9, 3.1, 2.6]}}}, "fastest_reaction_by_r²SCAN+rVV10_at_250_C": {"equation": "MeSH → SMe* + H*, by S–H scission", "sort": "scission of its S–H bond", "lengths_at_its_top_Å": {"S–H, parting": 1.43}, "bader_charge_of_the_gas's_atoms_at_its_end_e": -0.52, "barrier_eV": {"r²SCAN+rVV10": 0.17, "rev-vdW-DF2": 0.18, "optB88-vdW": 0.22, "spread": "0.05 eV (29%)"}, "vibrations": "calculated", "log10_prefactor_per_second_at_250_C": 12.5}, "log10_rate_of_the_fastest_reaction_per_site_per_second": {"r²SCAN+rVV10": [5.6, 5.5, 5.5], "rev-vdW-DF2": [5.6, 5.5, 5.5], "optB88-vdW": [5.6, 5.5, 5.5], "spread": [0.0, 0.0, 0.0]}, "other_reactions": [{"equation": "MeSH → CH₃S* + H*"}, {"equation": "MeSH → CH₃S* + H*, by C–H scission", "doubts": ["Some of these results are doubtful; see the notes after them."], "notes_on_the_results": {"doubts": ["Its reaction energy is that of a lower form of the product, to which no way was calculated."]}}]}, "SiO₂": {"cell": "1.45 nm², 101 atoms before the gas, 1×1 k-points and 540 eV", "whole_molecule": {"held_by": "2 hydrogen bonds between its S and the face's H", "shortest_distances_Å": {"its S to the face's H": 2.36}, "bader_charge_of_the_bound_molecule_e": 0.07, "binding_energy_eV": {"r²SCAN+rVV10": -0.67, "rev-vdW-DF2": -0.67, "optB88-vdW": -0.79, "HSE06-D3(BJ)": -0.76, "ωB97M-V": -0.65, "spread": "0.14 eV (21%)"}, "vibrations": "calculated", "desorption": {"log10_prefactor_per_second_at_250_C": 15.5, "log10_rate_constant_per_second": {"r²SCAN+rVV10": [8.9, 10.2, 11.0], "rev-vdW-DF2": [8.9, 10.2, 11.1], "optB88-vdW": [7.5, 9.1, 10.1], "HSE06-D3(BJ)": [7.8, 9.3, 10.3], "ωB97M-V": [9.1, 10.4, 11.2], "spread": [1.6, 1.3, 1.1]}}}, "fastest_reaction_by_r²SCAN+rVV10_at_250_C": {"equation": "OH* + MeSH → SMe* + H₂O", "sort": "condensation of its S–H with the face's O–H group", "lengths_at_its_top_Å": {"S–H, parting": 1.8, "O–H, parting": 1.12, "Si–S, forming": 2.46, "H–O, forming": 1.06}, "barrier_eV": {"r²SCAN+rVV10": 1.75, "rev-vdW-DF2": 1.71, "optB88-vdW": 1.85, "HSE06-D3(BJ)": 1.87, "ωB97M-V": 2.0, "spread": "0.29 eV (17%)"}, "reaction_energy_with_the_by_product_in_the_gas_eV": {"r²SCAN+rVV10": 0.76, "rev-vdW-DF2": 0.68, "optB88-vdW": 0.66, "HSE06-D3(BJ)": 0.65, "ωB97M-V": 0.76, "spread": "0.11 eV (14%)"}, "desorption_barrier_of_the_by_product_eV": {"r²SCAN+rVV10": 0.44, "rev-vdW-DF2": 0.37, "optB88-vdW": 0.46, "HSE06-D3(BJ)": 0.38, "ωB97M-V": 0.41, "spread": "0.09 eV (20%)"}, "vibrations": "calculated", "log10_prefactor_per_second_at_250_C": 10.8}, "log10_rate_of_the_fastest_reaction_per_site_per_second": {"r²SCAN+rVV10": [-12.3, -9.9, -8.2], "rev-vdW-DF2": [-11.8, -9.5, -7.8], "optB88-vdW": [-12.1, -9.7, -8.0], "HSE06-D3(BJ)": [-12.6, -10.1, -8.4], "ωB97M-V": [-14.2, -12.5, -10.4], "spread": [2.4, 3.0, 2.6]}, "other_reactions": [{"equation": "MeSH → SMe* + H*, by S–H scission, opening one of the face's Si–O bonds", "notes_on_the_results": {"doubts": ["At 250 °C its product mostly falls back.", "A path with a saddle 0.29 eV lower was passed over, for its poorer product or its other stages."]}}]}}, "inhibitor_layers": {"Ru(0001)": {"form": "a layer of CH₃S from MeSH, held by S–Ru bonds (MeSH → CH₃S* + ½ H₂)", "molecules_in_the_cell": 10, "molecules_per_nm2": 6.3, "height_Å": 4.0, "bonds_to_the_face": {"S–Ru": {"for_each_molecule": 3.0, "mean_Å": 2.44}}, "share_of_the_face_hidden_from_above": 0.89, "widest_opening_from_above_Å": 1.0, "widest_opening_with_one_missing_Å": 2.1, "energy_of_adding_the_first_eV": {"r²SCAN+rVV10": -2.59, "rev-vdW-DF2": -2.38, "optB88-vdW": -2.28, "spread": "0.31 eV (12%)"}, "loss_by_heat": {"equation": "CH₃S* → CH₃* + S*", "doubts": ["Some of these results are doubtful; see the notes after them."], "top_eV": {"r²SCAN+rVV10": 0.57, "rev-vdW-DF2": 0.61, "optB88-vdW": 0.73, "spread": "0.16 eV (28%)"}, "reaction_energy_eV": {"r²SCAN+rVV10": -0.09, "rev-vdW-DF2": -0.02, "optB88-vdW": 0.04, "spread": "0.13 eV"}, "vibrations": "calculated and estimated", "log10_rate_of_crossing_its_top_per_molecule_per_second": {"r²SCAN+rVV10": [6.4, 7.6, 8.4], "rev-vdW-DF2": [5.8, 7.1, 8.0], "optB88-vdW": [4.4, 6.0, 7.1], "spread": [2.0, 1.6, 1.3]}, "notes_on_the_results": {"doubts": ["By r²SCAN+rVV10 at 250 °C its product mostly falls back, so its rate of crossing is an upper limit on its decomposing by this path.", "In CH₃S* → CH₃* + S* nothing was followed to the gas. Its products lie where the path ended, which may be far above their lowest places. So the molecule may decompose nearly as fast as it crosses that top."]}}, "loss_by_H₂": {"equation": "CH₃S* + H₂ → MeSH + H*", "doubts": ["Some of these results are doubtful; see the notes after them."], "top_eV": {"r²SCAN+rVV10": 0.59, "rev-vdW-DF2": 0.7, "optB88-vdW": 0.87, "spread": "0.28 eV (47%)"}, "note": "In r²SCAN+rVV10 its top is crossed far faster than this, and the rate is set by the escape of what leaves.", "reaction_energy_with_the_by_product_adsorbed_eV": {"r²SCAN+rVV10": 0.28, "rev-vdW-DF2": 0.51, "optB88-vdW": 0.65, "spread": "0.37 eV (132%)"}, "reaction_energy_with_the_by_product_in_the_gas_eV": {"r²SCAN+rVV10": 1.38, "rev-vdW-DF2": 1.45, "optB88-vdW": 1.59, "spread": "0.21 eV (15%)"}, "vibrations": "calculated", "log10_rate_per_molecule_per_second": {"r²SCAN+rVV10": [-8.0, -5.0, -2.9], "rev-vdW-DF2": [-8.9, -5.6, -3.5], "optB88-vdW": [-10.6, -7.0, -4.6], "spread": [2.6, 2.0, 1.7]}, "notes_on_the_results": {"doubts": ["The layer is crowded, in that its weakest molecule gains 1.0 eV less than a lone one in r²SCAN+rVV10. Any one molecule's loss can relieve that, so a fast loss may only thin the layer."]}}}, "SiO₂": {"no_layer": "No layer was built, since by r²SCAN+rVV10 the whole molecule leaves within a second even at 100 °C, and no reaction that was found would leave a lasting product within an hour at 1 kPa and up to 400 °C."}}, "precursor_on_a_full_layer": {"Ru(0001)": {"note": "These take the layer as given, though r²SCAN+rVV10 doesn't show it to stay at 150 or 250 or 350 °C.", "cell": "1.57 nm², with 150 atoms in the slab and its layer, 2×2 k-points and a cutoff of 540 eV", "whole_molecule": {"held_by": "no bond or hydrogen bond, going by distances", "shortest_distances_Å": {"its H to an inhibitor's S": 2.71}, "height_of_its_Ru_above_the_undisturbed_layer's_highest_heavy_atom_Å": 3.4, "bader_charge_of_the_bound_molecule_e": -0.02, "binding_energy_eV": {"r²SCAN+rVV10": -0.56, "rev-vdW-DF2": -0.29, "optB88-vdW": -0.4, "spread": "0.27 eV (48%)"}, "vibrations": "estimated", "desorption": {"log10_rate_constant_per_second": {"r²SCAN+rVV10": [12.2, "at once", "at once"], "rev-vdW-DF2": ["at once", "at once", "at once"], "optB88-vdW": ["at once", "at once", "at once"]}}}, "log10_rate_of_the_fastest_reaction_per_site_per_second": {"r²SCAN+rVV10": [-14.2, -12.1], "rev-vdW-DF2": [-21.1, -17.3, -14.7], "optB88-vdW": [-18.1, -14.8, -12.6]}, "other_reactions": [{"equation": "Ru(tmm)(CO)₃ → C₇H₅O₃Ru* + H*, by C–H scission", "doubts": ["Some of these results are doubtful; see the notes after them."], "r²SCAN+rVV10": {"reaction_energy_eV": 0.77}, "notes_on_the_results": {"doubts": ["Its saddle wasn't followed down to the reactants and the products.", "The search moved inhibitors by up to 1.9 Å across the face, and the energies include that. No barrier to those moves was calculated, so the layer may block more than this shows."]}}]}}, "precursor_on_a_layer_with_one_molecule_missing": {"Ru(0001)": {"note": "These take the layer as given, though r²SCAN+rVV10 doesn't show it to stay at 150 or 250 or 350 °C.", "cell": "1.57 nm², with 145 atoms in the slab and its layer, 2×2 k-points and a cutoff of 540 eV", "whole_molecule": {"held_by": "no bond or hydrogen bond, going by distances", "shortest_distances_Å": {"its H to an inhibitor's S": 2.77}, "height_of_its_Ru_above_the_undisturbed_layer's_highest_heavy_atom_Å": 3.0, "bader_charge_of_the_bound_molecule_e": -0.02, "binding_energy_eV": {"r²SCAN+rVV10": -0.62, "rev-vdW-DF2": -0.49, "optB88-vdW": -0.68, "spread": "0.19 eV (31%)"}, "vibrations": "estimated", "desorption": {"log10_prefactor_per_second_at_250_C": 17.6, "log10_rate_constant_per_second": {"r²SCAN+rVV10": [11.5, 12.7, "at once"], "rev-vdW-DF2": ["at once", "at once", "at once"], "optB88-vdW": [10.7, 12.0, 12.9]}}}, "fastest_reaction_by_r²SCAN+rVV10_at_250_C": {"equation": "Ru(tmm)(CO)₃ → C₇H₅O₃Ru* + H*, by C–H scission, where the product has changes beyond this equation (1 more C–H bond parted)", "doubts": ["Some of these results are doubtful; see the notes after them."], "sort": "scission of one of its C–H bonds", "lengths_at_its_top_Å": {"C–H, parting": 1.55}, "barrier_eV": {"r²SCAN+rVV10": 0.73, "rev-vdW-DF2": 0.87, "optB88-vdW": 1.09, "spread": "0.36 eV (49%)"}, "reaction_energy_eV": {"r²SCAN+rVV10": -0.66, "rev-vdW-DF2": -0.22, "optB88-vdW": -0.2, "spread": "0.46 eV (70%)"}, "vibrations": "estimated", "log10_prefactor_per_second_at_250_C": 11.7, "notes_on_the_results": {"doubts": ["By r²SCAN+rVV10 at 250 °C its H could return within a second, so its rate holds only if that H is carried off.", "Its saddle wasn't followed down to the reactants and the products.", "The search moved inhibitors by up to 1.9 Å across the face, and the energies include that. No barrier to those moves was calculated, so the layer may block more than this shows.", "Other bonds changed too, or an inhibitor was pushed up, and the energies include that."]}}, "log10_rate_of_the_fastest_reaction_per_site_per_second": {"r²SCAN+rVV10": [-0.8, -1.0, -1.1], "rev-vdW-DF2": [-4.1, -3.7, -3.4], "optB88-vdW": [-4.3, -3.9, -3.5], "spread": [3.5, 2.9, 2.4]}}}, "comparison": {"about": "These are calculated steps on ideal slabs, and no forecast of whether or where a film grows, even where the methods agree. A rule that we built on such steps called 22 of 50 published cases of selective deposition rightly (44%), where always saying “no selectivity” gets 25. What follows comes from the same states as the rates above. The precursor's uptake is how often an empty site gains it for at least a second. Where the bound molecule stays that long, every collision is assumed to count, less any that a calculated saddle before that state turns back. Otherwise it's the collisions times the chance of its likeliest reaction that leaves its central atom there. It has a range where a product can fall back or carry that atom off, or where the whole molecule, if it ignored its neighbours, would fill most sites but leaves within a second, as the further step that uses that state up takes a second or no time. Where r²SCAN+rVV10 has a by-product leave within that second, its calculated exit is the further step, and gives no range. By our own criterion the inhibitor stays where a lone molecule takes the layer's form within 100 s at 100 Pa, and then can't return to the gas within a second. A form that loses an H to a metal, or an acidic one to a bare metallic nitride's N or a metal's adsorbed O (whose hop to the metal is assumed), stays instead unless it's over 0.2 eV uphill in free energy, with that H adsorbed or gone as H₂ at 0.1 Pa, and always where we lack the H's energy. The layer is then taken to be complete, unless heat removes one of its molecules, or takes one over the top of a scission on a metal (other than a β hydrogen's), within a second, which may only thin it, and the precursor then has no rate. Nor has it where a form that wouldn't last crosses such a top, or loses one of two fragments other than H, sooner than it returns to the gas. Otherwise, where no form stays the surface is taken to be clean, though a few molecules may still break there, and where only another form does, whose layer wasn't calculated, the precursor has no rate. A layer is full by our own cut-off on what a further molecule gains, and a missing molecule's site is as it was before the inhibitor came. Further bonds, cross-links and reactions of a molecule's leftover ligands are left out, and only a few sorts of loss were searched. A form that has given off a by-product is assumed not to return, though on a hydroxylated oxide it might, by taking a neighbouring OH's proton.", "the_inhibitor's_fate": {"Ru(0001)": {"r²SCAN+rVV10": ["thins or decomposes", "thins or decomposes", "thins or decomposes"], "rev-vdW-DF2": ["thins or decomposes", "thins or decomposes", "thins or decomposes"], "optB88-vdW": ["thins or decomposes", "thins or decomposes", "thins or decomposes"]}, "SiO₂": {"r²SCAN+rVV10": ["reacts too slowly to stay", "reacts too slowly to stay", "reacts too slowly to stay"], "rev-vdW-DF2": ["reacts too slowly to stay", "reacts too slowly to stay", "reacts too slowly to stay"], "optB88-vdW": ["reacts too slowly to stay", "reacts too slowly to stay", "reacts too slowly to stay"], "HSE06-D3(BJ)": ["reacts too slowly to stay", "reacts too slowly to stay", "reacts too slowly to stay"], "ωB97M-V": ["reacts too slowly to stay", "reacts too slowly to stay", "reacts too slowly to stay"]}}, "log10_of_the_precursor's_uptake_on_Ru(0001)_over_that_on_SiO₂": {"without the inhibitor": {"r²SCAN+rVV10": [7.6, 8.0, "7.0 to 9.6"], "rev-vdW-DF2": [8.5, "7.9 to 9.6", "7.5 to 11.0"], "optB88-vdW": [4.5, "4.7 to 6.4", "4.8 to 8.3"], "spread": [4.0, 3.3, 2.7]}}, "at_250_C": {"the inhibitor": "By r²SCAN+rVV10, on Ru(0001) the inhibitor thins or decomposes, and on SiO₂ it reacts too slowly to stay. On Ru(0001) heat breaks up a better-held molecule of the layer in very roughly 10^-8 s (CH₃S* → CH₃* + S*, -0.1 eV), though its fragments may rejoin. What that leaves can differ from the calculated gap.", "without the inhibitor": "By r²SCAN+rVV10, on Ru(0001) the precursor binds by 4.2 eV and stays, and is assumed to be taken up at every collision, which is an upper limit, as any barrier on its way in is left out. On Ru(0001) its bound state already has a bond far longer than in the gas, and so is partly reacted. On SiO₂ the precursor is taken up by reacting (O–H* + Ru(tmm)(CO)₃ → O–Ru(CO)₃(tmm·H)*), at about 10^-4 s⁻¹. Its calculated uptake is at least tenfold faster on Ru(0001) by all 3 methods."}}, "run_times": {"about": "Measured hours of all the calculations that this pair draws on, most of which other records share. A card is a GPU.", "programs": ["dft", "dft", "PET-MAD-S 1.6.0", "simple-dftd3 1.7"], "r²SCAN+rVV10": {"core_hours": 1658.24}, "rev-vdW-DF2": {"core_hours": 321.16}, "optB88-vdW": {"core_hours": 311.05}, "HSE06-D3(BJ)": {"core_hours": 2.08, "card_hours": 0.09}, "ωB97M-V": {"core_hours": 6.81, "card_hours": 0.2}, "searches, and other runs": {"core_hours": 729.0, "card_hours": 0.29}}}